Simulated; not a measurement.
{"formula": "SnSiP3", "space_group": "Pnma", "property": "phonon spectrum", "method": {"name": "harmonic phonons by finite displacements in r²SCAN", "program": "The DFT code for the forces and phonopy 4.13 for the interpolation, with our own scripts for the force constants and sums", "known_error": "In our tests on crystals that r²SCAN makes metals without moments, the entropy at 298 K was typically 2% from the measured one and at worst 13% too low (13 crystals), the highest optical frequency at Γ, without any longitudinal shift, typically 4% and at worst 14% (14), and the zone's boundary wasn't tested."}, "notes": ["The force constants are from frozen waves at 8 distinct wavevectors, on a superlattice that is at least 12 Å across.", "The electrons are smeared by 0.15 eV, which weakens any anomaly that comes from the Fermi surface.", "The sums over the modes are given whether or not the crystal survives to each temperature, and leave out anharmonicity, thermal expansion and the electrons' part.", "The k-points can move a metal's low modes far: in our tests a denser mesh raised one by half in one metal, and made a large imaginary one real in another.", "An instability that the Fermi surface causes between the calculated wavevectors could be missed, as could a weak one to a uniform strain.", "The Debye temperature is that of a Debye spectrum with the same mean frequency, and can lie far from the usual one, which rests on the sound waves.", "The dispersion's lines are in the reciprocal axes of the conventional cell, and run from Γ up to the wave that doubles the primitive cell. A point with * is interpolated, which is least sure for the lowest branches, and can make a real mode imaginary.", "Wavevectors q are in the reciprocal axes of the conventional cell.", "The values leave out spin–orbit coupling."], "values": {"has_imaginary_modes": false, "highest_frequency_cm-1": 483, "optical_frequencies_at_gamma_cm-1": [39, 58, 62, 67, 73, 78, 88, 94, 108, 109, 111, 119, 122, 130, 141, 162, 173, 178, 180, 184, 193, 206, 207, 209, 210, 216, 217, 231, 240, 249, 253, 255, 263, 269, 271, 274, 282, 290, 301, 334, 350, 396, 406, 418, 435, 439, 441, 444, 444, 445, 446, 447, 453, 453, 455, 477, 483], "frequencies_at_zone_boundary_cm-1": {"q = (0, 1/2, 0)": [41, 41, 42, 42, 65, 65, 76, 76, 89, 89, 92, 92, 125, 125, 130, 130, 149, 149, 156, 156, 160, 160, 196, 196, 203, 203, 212, 212, 223, 223, 226, 226, 242, 242, 265, 265, 269, 269, 271, 271, 299, 299, 345, 345, 399, 399, 427, 427, 439, 439, 442, 442, 447, 447, 452, 452, 462, 462, 466, 466], "q = (1/2, 0, 1/2)": [50, 50, 52, 52, 80, 80, 88, 88, 104, 104, 106, 106, 115, 115, 126, 126, 143, 143, 162, 162, 175, 175, 182, 182, 189, 189, 211, 211, 214, 214, 219, 219, 259, 259, 260, 260, 272, 272, 286, 286, 321, 321, 338, 338, 412, 412, 429, 429, 439, 439, 440, 440, 447, 447, 454, 454, 455, 455, 477, 477], "q = (0, 0, 1/2)": [52, 52, 60, 60, 68, 68, 76, 76, 83, 83, 96, 96, 105, 105, 121, 121, 134, 134, 165, 165, 175, 175, 181, 181, 214, 214, 218, 218, 229, 229, 233, 233, 240, 240, 259, 259, 274, 274, 281, 281, 299, 299, 342, 342, 402, 402, 430, 430, 443, 443, 445, 445, 446, 446, 447, 447, 455, 455, 479, 479], "q = (1/2, 1/2, 1/2)": [53, 53, 53, 53, 88, 88, 88, 88, 107, 107, 107, 107, 130, 130, 130, 130, 149, 149, 149, 149, 177, 177, 177, 177, 203, 203, 203, 203, 218, 218, 218, 218, 254, 254, 254, 254, 272, 272, 272, 272, 334, 334, 334, 334, 418, 418, 418, 418, 441, 441, 441, 441, 454, 454, 454, 454, 461, 461, 461, 461], "q = (1/2, 0, 0)": [55, 55, 56, 56, 74, 74, 82, 82, 92, 92, 100, 100, 109, 109, 131, 131, 143, 143, 165, 165, 173, 173, 185, 185, 189, 189, 201, 201, 219, 219, 221, 221, 252, 252, 263, 263, 268, 268, 280, 280, 321, 321, 335, 335, 413, 413, 425, 425, 435, 435, 444, 444, 449, 449, 454, 454, 455, 455, 477, 477], "q = (0, 1/2, 1/2)": [60, 60, 65, 65, 67, 67, 77, 77, 83, 83, 102, 102, 124, 124, 124, 124, 149, 149, 152, 152, 158, 158, 186, 186, 218, 218, 218, 218, 224, 224, 228, 228, 238, 238, 259, 259, 269, 269, 269, 269, 303, 303, 344, 344, 405, 405, 425, 425, 440, 440, 441, 441, 447, 447, 450, 450, 462, 462, 465, 465], "q = (1/2, 1/2, 0)": [62, 62, 62, 62, 79, 79, 79, 79, 98, 98, 98, 98, 132, 132, 132, 132, 151, 151, 151, 151, 172, 172, 172, 172, 200, 200, 200, 200, 216, 216, 216, 216, 260, 260, 260, 260, 266, 266, 266, 266, 331, 331, 331, 331, 417, 417, 417, 417, 440, 440, 440, 440, 454, 454, 454, 454, 460, 460, 460, 460]}, "dispersion_cm-1": {"(ζ, 0, 0)": {"ζ = 0": [0, 0, 0, 39, 58, 62, 67, 73, 78, 88, 94, 108, 109, 111, 119, 122, 130, 141, 162, 173, 178, 180, 184, 193, 206, 207, 209, 210, 216, 217, 231, 240, 249, 253, 255, 263, 269, 271, 274, 282, 290, 301, 334, 350, 396, 406, 418, 435, 439, 441, 444, 444, 445, 446, 447, 453, 453, 455, 477, 483], "ζ = 1/4*": [34, 37, 47, 67, 70, 70, 73, 74, 78, 90, 94, 95, 109, 111, 121, 129, 135, 142, 166, 172, 174, 180, 180, 181, 199, 200, 207, 208, 222, 224, 227, 228, 238, 257, 262, 265, 266, 268, 274, 283, 303, 312, 332, 350, 402, 412, 416, 433, 437, 439, 445, 447, 447, 448, 448, 450, 455, 455, 476, 481], "ζ = 1/2": [55, 55, 56, 56, 74, 74, 82, 82, 92, 92, 100, 100, 109, 109, 131, 131, 143, 143, 165, 165, 173, 173, 185, 185, 189, 189, 201, 201, 219, 219, 221, 221, 252, 252, 263, 263, 268, 268, 280, 280, 321, 321, 335, 335, 413, 413, 425, 425, 435, 435, 444, 444, 449, 449, 454, 454, 455, 455, 477, 477]}, "(0, ζ, 0)": {"ζ = 0": [0, 0, 0, 39, 58, 62, 67, 73, 78, 88, 94, 108, 109, 111, 119, 122, 130, 141, 162, 173, 178, 180, 184, 193, 206, 207, 209, 210, 216, 217, 231, 240, 249, 253, 255, 263, 269, 271, 274, 282, 290, 301, 334, 350, 396, 406, 418, 435, 439, 441, 444, 444, 445, 446, 447, 453, 453, 455, 477, 483], "ζ = 1/4*": [23, 25, 43, 53, 54, 62, 70, 72, 79, 90, 94, 104, 120, 121, 122, 127, 129, 138, 159, 165, 172, 177, 188, 197, 203, 206, 209, 211, 218, 220, 230, 236, 244, 246, 262, 263, 268, 270, 272, 274, 295, 300, 338, 349, 396, 404, 420, 433, 438, 441, 442, 444, 445, 447, 450, 453, 456, 456, 472, 477], "ζ = 1/2": [41, 41, 42, 42, 65, 65, 76, 76, 89, 89, 92, 92, 125, 125, 130, 130, 149, 149, 156, 156, 160, 160, 196, 196, 203, 203, 212, 212, 223, 223, 226, 226, 242, 242, 265, 265, 269, 269, 271, 271, 299, 299, 345, 345, 399, 399, 427, 427, 439, 439, 442, 442, 447, 447, 452, 452, 462, 462, 466, 466]}, "(0, 0, ζ)": {"ζ = 0": [0, 0, 0, 39, 58, 62, 67, 73, 78, 88, 94, 108, 109, 111, 119, 122, 130, 141, 162, 173, 178, 180, 184, 193, 206, 207, 209, 210, 216, 217, 231, 240, 249, 253, 255, 263, 269, 271, 274, 282, 290, 301, 334, 350, 396, 406, 418, 435, 439, 441, 444, 444, 445, 446, 447, 453, 453, 455, 477, 483], "ζ = 1/4*": [33, 35, 47, 55, 64, 65, 77, 79, 80, 85, 85, 96, 106, 110, 117, 125, 132, 139, 166, 170, 173, 179, 180, 193, 203, 213, 214, 219, 220, 224, 227, 237, 247, 247, 253, 267, 269, 270, 276, 284, 295, 298, 339, 347, 398, 405, 422, 434, 441, 442, 444, 446, 446, 447, 447, 451, 452, 456, 477, 482], "ζ = 1/2": [52, 52, 60, 60, 68, 68, 76, 76, 83, 83, 96, 96, 105, 105, 121, 121, 134, 134, 165, 165, 175, 175, 181, 181, 214, 214, 218, 218, 229, 229, 233, 233, 240, 240, 259, 259, 274, 274, 281, 281, 299, 299, 342, 342, 402, 402, 430, 430, 443, 443, 445, 445, 446, 446, 447, 447, 455, 455, 479, 479]}}, "density_of_states": {"bin_width_cm-1": 25, "percent_of_modes": [0, 2, 7, 9, 6, 6, 6, 6, 9, 4, 10, 2, 3, 4, 0, 0, 5, 11, 9, 1]}, "mean_frequency_cm-1": 249, "mean_frequency_by_element_cm-1": {"Sn": 99, "Si": 327, "P": 272}, "debye_temperature_of_the_mean_frequency_K": 477, "widest_gap_cm-1": 45, "branch_groups": [{"branches": 44, "range_cm-1": [0, 351], "kinetic_energy_percent": {"P": 61, "Sn": 27, "Si": 12}}, {"branches": 16, "range_cm-1": [396, 483], "kinetic_energy_percent": {"P": 57, "Si": 43}}], "zero_point_energy_meV_per_atom": 46.2, "vibrational_free_energy_meV_per_atom": {"50 K": 46, "100 K": 43, "200 K": 29, "298 K": 5, "600 K": -107, "1000 K": -314}, "vibrational_entropy_J_per_K_mol_atoms": {"50 K": 2.7, "100 K": 8.3, "200 K": 18.9, "298 K": 27.0, "600 K": 43.1, "1000 K": 55.5}, "isochoric_heat_capacity_J_per_K_mol_atoms": {"50 K": 5.2, "100 K": 11.5, "200 K": 18.7, "298 K": 21.6, "600 K": 24.0, "1000 K": 24.6}, "isochoric_specific_heat_at_298_K_J_per_g_K": 0.451, "mean_on_site_force_constant_N_per_m": {"Sn": 87, "Si": 208, "P": 161}, "rms_displacement_along_one_axis_at_298_K_Å": {"Sn": 0.106, "Si": 0.088, "P": 0.091}, "rms_displacement_along_one_axis_at_0_K_Å": {"Sn": 0.042, "Si": 0.05, "P": 0.051}, "rms_displacement_by_axis_at_298_K_Å": {"Sn": {"a": 0.1, "b": 0.105, "c": 0.113}, "Si": {"a": 0.091, "b": 0.076, "c": 0.094}, "P": {"a": 0.093, "b": 0.086, "c": 0.094}}}, "structure": {"cell": {"a": 6.314, "b": 10.292, "c": 6.547}, "sites": [["Sn", "4a", 0, 0, 0], ["Si", "4c", 0.0198, 0.25, 0.416], ["P", "4c", 0.3832, 0.25, 0.4029], ["P", "8d", 0.0881, 0.5707, 0.4115]], "relaxed_in": "r²SCAN", "starting_structure": "a calculated one from the Alexandria database"}, "ground_state": {"method": "r²SCAN", "program": "dft", "energy_above_hull_meV_per_atom": 32, "magnetic_order": "none"}, "notes_on_the_results": {"notes": ["The zone's boundary is listed only where a wave doubles the cell. The softest mode there has 63% of its kinetic energy on Sn and 31% on P, and moves the atoms mostly along a. Sn moves furthest."]}, "run_times": {"this_property": ["r²SCAN single point, 81 runs: from 11 s (20 atoms, 128 k-points) to 55 s (40 atoms, 64 k-points) on 16 vCPUs (AMD EPYC), summing to 46 min.", "phonopy, phonon spectrum and thermal properties from given force constants (20 atoms): 2 s on 4 vCPUs (AMD EPYC).", "phonopy, phonon density of states from given force constants (20 atoms): 2 s on 4 vCPUs (AMD EPYC).", "phonopy, phonon dispersion from given force constants (20 atoms): 1 s on 4 vCPUs (AMD EPYC).", "Together these used 12 vCPU-hours."]}}